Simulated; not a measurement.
{"formula": "Zr3Co2Au3", "space_group": "P-62m", "property": "altermagnetism and spin splitting", "method": {"name": "r²SCAN", "program": "dft", "known_error": "Its classing of a given order agreed with a second analysis for all 137 antiferromagnets in our tests, and r²SCAN overstated the largest splitting by 40% in the one metal that we set against photoemission (Yang et al., arXiv:2405.12575)."}, "notes": ["The remaining notes are on the crystal's structure and ground state.", "r²SCAN puts the magnetic metals Cr, Fe and Co too low in energy beside many of their compounds, so one that has been made can seem unstable, most of all where that element is among its competing phases.", "r²SCAN can give a metal moments that are too large, or that the real one lacks, and can choose the wrong order."], "caution": "Some of these results are doubtful; see the notes after them.", "values": {"is_altermagnet": true, "largest_spin_moment_within_a_sphere_μB": 0.89, "wave_type": "i", "mean_splitting_in_the_top_1_eV_of_filled_states_eV": 0.013, "mean_splitting_in_the_bottom_1_eV_of_empty_states_eV": 0.009, "largest_splitting_in_those_filled_states_eV": 0.134, "largest_spin_polarisation_of_a_current_percent": 0, "is_clearly_below_other_sorts_of_order": null, "best_other_order_less_best_altermagnet_meV_per_magnetic_atom": 4.6}, "structure": {"cell": {"a": 7.027, "c": 3.236}, "sites": [["Zr", "3f", 0.4175, 0, 0], ["Co", "2d", "1/3", "2/3", 0.5], ["Au", "3g", 0.7656, 0, 0.5]], "relaxed_in": "r²SCAN", "starting_structure": "a guess, made by putting other elements into a known structure and scaling its cell"}, "ground_state": {"method": "r²SCAN", "program": "dft", "energy_above_hull_meV_per_atom": 22, "magnetic_order": "antiferromagnetic"}, "notes_on_the_results": {"notes": ["Those differ slightly, which adds to the error of any difference between the runs, and can by itself fail a check.", "In the calculated order, spins are parallel out to 3.24 Å, and opposed in all of the Co–Co pairs at 4.06 Å and in all at 5.19 Å. The real crystal's pattern can be another.", "It is an altermagnet, of i-wave type. No translation or inversion takes one spin's atoms to the other's, but a twofold rotation does. So the two spins' bands are split, with a sign that changes across six surfaces through Γ. Of the orders that were searched, the best that isn't an altermagnet lies 4.6 meV per Co higher. That compares the best order of each sort on the structure and k-points of the search's rougher runs, and so leaves out what each gains by relaxing. An order that alternates from cell to cell is no altermagnet. For each of the 3 distinct ways to double the cell, the one that is most like this order was also run, with no atom moved from this order's own relaxed structure. The lowest of those, which alternates across the (100) planes, lies 5 meV per Co higher. The energy that is given for the best other order counts the lowest of the doubled cells too.", "The splittings leave out spin–orbit coupling, and are between each band and the same band of the other spin at its k-point. A mean splitting is over a mesh of 1,009 k-points that is skewed to keep off the planes where symmetry allows no splitting. The largest splitting found in the top 1 eV of the filled states is 0.13 eV, between −0.85 and −0.72 eV from the Fermi level, at a point near k = (0.31, 0.17, 0.22). Bands are paired in order of energy, which understates a splitting where they cross. By its symmetry, a current is unpolarised in every direction. Here k is in the reciprocal axes of the conventional cell."]}, "run_times": {"this_property": ["r²SCAN single point with band energies (8 atoms, 735 k-points, bands at 504 k-points, spin-polarised): 51 s on 16 vCPUs (AMD EPYC).", "r²SCAN single point, 2 runs (spin-polarised): 37 s (8 atoms, 432 k-points) and 1.7 min (16 atoms, 6×6×6 k-mesh) on 4 vCPUs (AMD EPYC).", "r²SCAN single point, 2 runs (16 atoms, 216 k-points, spin-polarised): 45 to 69 s each on 16 vCPUs (AMD EPYC).", "r²SCAN single point (16 atoms, 216 k-points, spin-polarised): 84 s on 16 vCPUs (AMD EPYC).", "r²SCAN single point (16 atoms, 6×6×6 k-mesh, spin-polarised): 3.0 min on 4 vCPUs (AMD EPYC).", "Together these used 88 vCPU-minutes."]}}